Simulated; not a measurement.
{"formula": "RhSbS3", "space_group": "Pnma", "property": "point defect", "of": {"defect": "interstitial S"}, "method": {"name": "HSE06 supercell at one k-point, with the atoms held where r²SCAN left them after a search in PBEsol, and corrected for its size", "program": "VASP 6.6.1, with our DFT code for the band gap and the permittivities, and pydefect 0.10.1 for the correction"}, "notes": ["Charges from 0 to −2 were calculated, in a supercell of 60 atoms whose images lie 9.5 Å apart. There, at one mean-value k-point, away from Γ, VASP relaxed nine defect structures with PBEsol, and then, with r²SCAN, the best at each charge that the defect held. A relaxation stops, often at its first step in the second functional, once it is predicted to gain under 4 meV more in the first or 8 meV in the second, and that gain is counted. One that runs out of steps may have up to 50 meV left. The size correction (after Kumagai and Oba) uses a static permittivity of 17 to 46 by axis.", "Only its likeliest places were calculated, so a lower one may have been missed. Only the nearest neighbours are listed, so longer bonds may be left out."], "caution": "Some of these results are doubtful; see the notes after them.", "values": {"host_band_gap_eV": 1.24, "stable_charges": [0], "further_charges_may_be_stable": true, "transition_levels": []}, "structure": {"cell": {"a": 8.754, "b": 3.666, "c": 12.498}, "sites": [["Rh", "4c", 0.1637, 0.25, 0.048], ["Sb", "4c", 0.0108, 0.25, 0.6697], ["S", "4c", 0.1745, 0.25, 0.4948], ["S", "4c", 0.2989, 0.25, 0.2109], ["S", "4c", 0.4952, 0.25, 0.6014]], "relaxed_in": "r²SCAN", "starting_structure": "a calculated one from the Alexandria database"}, "ground_state": {"method": "r²SCAN", "program": "our DFT code", "energy_above_hull_meV_per_atom": 12, "magnetic_order": "none"}, "notes_on_the_results": {"notes": ["VASP then ran HSE06 on two of the defect's structures and on the perfect cell, with the atoms held. Those are the states that were stable in r²SCAN or might become so, and the hybrid hasn't tested any other charge. The valence-band top is the perfect cell's highest level, moved by r²SCAN's step from its k-point to the true top, and the gap of 1.2 eV is HSE06's by our DFT code. These values leave out spin–orbit coupling, which hardly changes the ground state's gap.", "The defect is neutral at every Fermi level, with no level found in the gap. No positive state was found to be stable in the gap. No negative state was found to be stable in the gap (though the crossing (0/−2) lies only 0.13 eV inside the conduction band).", "Counting from the valence-band top, the study from r²SCAN's energies, in the same gap, has (0/−2) unsettled at 1.23 eV.", "At a charge of 0, it has 1 S at 1.98 Å and 1 Rh at 2.24 Å, and one S atom has moved 0.8 Å away from it.", "No run was made at a positive charge, since the search stops where PBEsol shows no level of the defect's own for more holes, so such a state isn't ruled out. Not every starting structure settled in the search for a distortion that traps a hole at a charge of −2, so a lower state at a charge of −1 may have been missed.", "The remaining notes are on the crystal's structure and ground state.", "Without spin–orbit coupling, a narrow gap in r²SCAN of a compound of Sb, Te, Hg or Tl can be too wide as well as too narrow."], "on_the_method": {"known_error": "This sort of defect wasn't checked systematically, but donors' levels deeper than 0.1 eV were 0.3 eV from measured ones on average, and anion vacancies' 0.5 eV."}}, "run_times": {"this_property": ["Our DFT code, r²SCAN single point (20 atoms, 30 k-points): 11 s on 4 vCPUs (Intel Xeon).", "Our DFT code, HSE06 single point with band energies (20 atoms, 48 k-points, bands at 6 k-points): 90 s on 32 vCPUs (AMD EPYC).", "Our DFT code, HSE06 single point (20 atoms, 48 k-points): 70 s on 32 vCPUs (AMD EPYC).", "Our DFT code, r²SCAN single point with band energies (20 atoms, 48 k-points, bands at 4 k-points): 37 s on 4 vCPUs (Intel Xeon).", "Our DFT code, r²SCAN DFPT Γ-point phonons, permittivity and Born charges with their ground state (20 atoms, 60 k-points, further k-points of its own for the field's response): 1.9 min on 16 vCPUs (AMD EPYC).", "pydefect, finite-size charge corrections, 6 runs: 2 s each on 4 vCPUs, summing to 12 s.", "Its runs, timed or not, include those on the perfect crystal, and the semilocal search for the defect's structures."]}}